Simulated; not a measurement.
{"formula": "InGa5", "space_group": "Immm", "property": "Bader charges", "method": {"name": "r²SCAN, with Bader's analysis of the density", "program": "our DFT code", "known_error": "In our tests on over 100 crystals, our DFT code's and VASP's mean charges of an element differed by 0.01 e in the median, and by about 0.3 e at most, in perchlorates, where our DFT code's match a calculation with all the electrons."}, "notes": ["Sites are numbered by element in the order of the structure's list, and are given only where an element's atoms differ by 0.05 e or more.", "A Bader charge is not an oxidation state: in a salt it's usually smaller, and in an alloy it also counts how the atoms share the space.", "Our own script averages the atoms' charges, and gives any maximum of the density on a bond between two like atoms of a non-metal or metalloid to those atoms.", "Electrons between the atoms, as in an electride, count as an atom's unless the density has a maximum there."], "caution": "The crystal's structure or ground state is in some doubt; see the notes after the results.", "structure": {"cell": {"a": 3.808, "b": 7.648, "c": 8.337}, "sites": [["In", "2a", 0, 0, 0], ["Ga", "2d", 0.5, 0, 0.5], ["Ga", "8l", 0, 0.1802, 0.335]], "relaxed_in": "r²SCAN", "starting_structure": "a calculated one from the Alexandria database"}, "values": {"mean_charges_e": {"In": 0.31, "Ga": -0.06}, "charges_of_unlike_sites_e": {"Ga1": 0.04, "Ga2": -0.09}, "mean_basin_volumes_Å3": {"In": 26.1, "Ga": 19.1}}, "ground_state": {"method": "r²SCAN", "program": "our DFT code", "energy_above_hull_meV_per_atom": 95, "magnetic_order": "none"}, "notes_on_the_results": {"notes": ["The remaining notes are on the crystal's structure and ground state.", "The crystal's relaxation moved far from the starting structure."]}, "run_times": {"this_property": ["Our DFT code, r²SCAN single point with Bader charges (6 atoms, 800 k-points): 29 s on 4 vCPUs (Intel Xeon)."]}}